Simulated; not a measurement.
{"formula": "K2GeAs2", "space_group": "Ibam", "property": "electronic permittivity and Born charges", "method": {"name": "HSE06 perturbation theory, with the ions held, on the structure from r²SCAN+rVV10", "program": "dft", "known_error": "In our tests of HSE06 on 19 crystals without moments, the electronic permittivity was typically 2% from the measured one, and at worst 35% too low."}, "notes": ["Those differ slightly, which adds to the error of any difference between the runs, and can by itself fail a check.", "The indices and the reflectance, at normal incidence, hold well below the gap and above the vibrations, and the polarisability is by Clausius and Mossotti's relation. A single permittivity is a mean over directions, and the single index and the reflectance follow from the mean electronic permittivity. The principal indices are listed lowest first, and the birefringence is their spread.", "Tensors have x along a and y in the plane of a and b, and a Born tensor is that of the atom at its site's listed position, with a row for each direction of the field.", "The structure's stability wasn't tested in HSE06."], "caution": "Some of these results are doubtful; see the notes after them.", "structure": {"cell": {"a": 6.957, "b": 13.291, "c": 6.528}, "sites": [["K", "8j", 0.1662, 0.3575, 0], ["Ge", "4a", 0, 0, 0.25], ["As", "8j", 0.1736, 0.1039, 0]], "relaxed_in": "r²SCAN+rVV10", "starting_structure": "a measured one from the Crystallography Open Database"}, "values": {"electronic_permittivity": 5.92, "refractive_index": 2.43, "principal_refractive_indices": [2.189, 2.244, 2.818], "birefringence": 0.629, "reflectance_below_the_gap": 0.174, "electronic_polarisability_Å3_per_formula_unit": 22.4, "electronic_permittivity_tensor": [[4.79, 0, 0], [0, 5.03, 0], [0, 0, 7.94]], "born_charges_e": [{"site": "K", "mean": 1.19, "tensor": [[1.22, 0.31, 0], [0.17, 1.14, 0], [0, 0, 1.2]]}, {"site": "Ge", "mean": 1.78, "tensor": [[0.56, 0, 0], [0, 0.77, 0], [0, 0, 4.0]]}, {"site": "As", "mean": -2.07, "tensor": [[-1.5, -0.39, 0], [-0.49, -1.52, 0], [0, 0, -3.2]]}]}, "ground_state": {"method": "r²SCAN+rVV10", "program": "dft", "energy_above_hull_meV_per_atom": 0, "magnetic_order": "none"}, "notes_on_the_results": {"notes": ["The field's k-mesh was a little too coarse. So HSE06's response is corrected by two thirds of the change that r²SCAN shows from that mesh to a converged one, since HSE06's electronic permittivity changed by about that share in our tests. Uncorrected, the mean electronic permittivity is 5.78.", "Where the gap without exact exchange is narrow or closed, as it is here, HSE06's electronic permittivity can be far off.", "The remaining notes are on the crystal's structure and ground state.", "At its size, the gap in r²SCAN+rVV10 is typically 20 to 40% too narrow, by our tests, and can be under half the real one."]}, "run_times": {"this_property": ["HSE06 single point (10 atoms, 32 k-points): 17 s on 16 vCPUs (AMD EPYC).", "HSE06 DFPT permittivity and Born charges with their ground state (10 atoms, 32 k-points): 15 min on 32 vCPUs (AMD EPYC).", "r²SCAN DFPT permittivity and Born charges with their ground state (10 atoms, 32 k-points): 65 s on 16 vCPUs (AMD EPYC).", "r²SCAN DFPT permittivity and Born charges with their ground state (10 atoms, 75 k-points, further k-points of its own for the field's response): 34 s on 4 vCPUs (Intel Xeon 6975P-C).", "Together these used 8.4 vCPU-hours."]}}